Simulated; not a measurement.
{"formula": "SrCo(SeO4)2", "space_group": "R-3", "property": "lattice thermal conductivity", "of": {"temperature_K": 300}, "method": {"name": "the phonons' Boltzmann equation with three-phonon, four-phonon and isotope scattering but none by spins, and wave-like tunnelling between branches, on forces from r²SCAN+U", "program": "The DFT code, phono3py 4.13 and FourPhonon 1.3, with our own scripts for the force constants", "known_error": "In our test of r²SCAN near 300 K on 7 crystals with such strongly damped phonons, it was typically a factor of 1.4 from the measured value, and mostly too low. None of those was a metal or a magnet, or held hydrogen."}, "notes": ["The crystal is taken as perfectly ordered, and any mixing of its elements on one kind of site, as in a solid solution, would usually lower the conductivity, and greatly if their masses differ widely.", "The conductivity is a mean over directions, for the perfect lattice as it is at 0 K, whether or not that survives to this temperature.", "The force constants were fitted to the forces in 118 randomly displaced supercells, with Born charges found by perturbation theory with PBEsol+U, on the crystal as relaxed in that, with a U of 3.32 eV on Co.", "The forces are those of the ferromagnetic state that was calculated, at 0 K. Heat that the spins carry is left out, and so is their scattering of phonons. That scattering would lower the lattice's part, above all where the spins are disordered. In our test at 300 K, MnF₂, MnO and MnTe, and NiO and Fe₂O₃ with a U, came out at 0.7 to 1.4 times their measured conductivities, but Cr₂O₃ at 3.4 times.", "The strongest bonds set the cubic forces' share, which says little of a loosely held atom.", "The carriers' medians are weighted by the heat that each mode carries, and that of the free path needn't be the product of the other two. These medians follow whichever modes still carry the heat, so more scattering can raise them.", "Branches are counted from the lowest at each wavevector.", "The phonons' mesh has 729 wavevectors, and a listed mode's share of the heat is that of all its equivalent wavevectors together. The modes nearest Γ also stand for the longer waves that the mesh misses, so their shares, and those of the lowest frequencies, depend on the mesh. The four-phonon rates are sampled at random, so the lifetime and share of a mode that is scattered mostly that way can be far off.", "Tunnelling between branches is in the conductivity, and is left out of the shares of the heat and of the medians.", "An element's sites are numbered in the order in which the structure lists them.", "The heat capacity and the diffusivity too are the vibrations' alone.", "Wavevectors q are in the reciprocal axes of the conventional cell.", "The remaining notes are on the crystal's structure and ground state.", "In our tests on oxides, the gap in r²SCAN with a U missed measured ones by 0.5 eV on average, and was about as often too wide as too narrow.", "r²SCAN+U can choose the wrong magnetic order, or give one to a crystal that really has none."], "caution": "Some of these results are doubtful; see the notes after them.", "values": {"conductivity_W_per_m_K": 1.4, "conductivity_by_axis_W_per_m_K": {"a": 1.5, "b": 1.5, "c": 1.3}, "isotopically_pure_conductivity_W_per_m_K": 1.4, "conductivity_in_100_nm_grains_W_per_m_K": 1.3, "conductivity_by_axis_within_one_100_nm_grain_W_per_m_K": {"a": 1.4, "b": 1.4, "c": 1.1}, "frequency_below_which_heat_is_carried_in_100_nm_grains_cm-1": {"50%": 64, "90%": 246}, "percent_of_heat_by_the_lowest_three_branches_in_100_nm_grains": 57, "lattice_thermal_diffusivity_mm2_per_s": 0.58, "isochoric_heat_capacity_MJ_per_m3_K": 2.41, "heat_carriers": {"median_free_path_nm": 4.6, "median_speed_km_per_s": 2.1, "median_lifetime_ps": 2.0, "percent_of_heat_capacity_that_carries_half_the_heat": 1.5}, "frequency_below_which_heat_is_carried_cm-1": {"50%": 54, "90%": 221}, "percent_of_heat_by_frequency_cm-1": {"0 to 50": 45, "50 to 100": 22, "100 to 150": 13, "150 to 200": 7, "200 to 250": 4, "250 to 300": 3, "300 to 350": 1, "350 to 400": 1, "over 400": 4}, "percent_of_heat_by_branch": {"1": 20, "2": 21, "3": 20, "4": 3, "5": 4, "6": 4, "7 to 36": 29}, "modes_that_carry_the_most_heat": [{"branch": 3, "at": "q = (1/9, 0, 0)", "equivalent_wavevectors": 6, "frequency_cm-1": 43, "speed_km_per_s": 4.8, "lifetime_ps": 4.7, "percent_of_heat": 4.8}, {"branch": 2, "at": "q = (1/9, 0, 0)", "equivalent_wavevectors": 6, "frequency_cm-1": 25, "speed_km_per_s": 3.2, "lifetime_ps": 9.1, "percent_of_heat": 4.0}, {"branch": 1, "at": "q = (1/9, 0, 0)", "equivalent_wavevectors": 6, "frequency_cm-1": 23, "speed_km_per_s": 3.0, "lifetime_ps": 8.7, "percent_of_heat": 3.5}, {"branch": 3, "at": "q = (0, 1/9, 1/3)", "equivalent_wavevectors": 6, "frequency_cm-1": 46, "speed_km_per_s": 4.4, "lifetime_ps": 4.6, "percent_of_heat": 3.1}, {"branch": 3, "at": "q = (0, 0, 1/3)", "equivalent_wavevectors": 2, "frequency_cm-1": 21, "speed_km_per_s": 4.0, "lifetime_ps": 23, "percent_of_heat": 2.9}, {"branch": 3, "at": "q = (1/9, 0, 1/3)", "equivalent_wavevectors": 6, "frequency_cm-1": 52, "speed_km_per_s": 4.8, "lifetime_ps": 3.1, "percent_of_heat": 2.6}, {"branch": 2, "at": "q = (1/9, 0, 1/3)", "equivalent_wavevectors": 6, "frequency_cm-1": 24, "speed_km_per_s": 2.4, "lifetime_ps": 11, "percent_of_heat": 2.2}, {"branch": 1, "at": "q = (1/9, 0, 1/3)", "equivalent_wavevectors": 6, "frequency_cm-1": 23, "speed_km_per_s": 2.1, "lifetime_ps": 13, "percent_of_heat": 1.9}], "heat_capacity_weighted_anharmonic_linewidth_percent_of_frequency": 4.6, "cubic_forces_at_classical_thermal_displacements_percent_of_harmonic": 15, "four_phonon_percent_of_heat_carrying_phonons_scattering": 19, "tunnelling_percent_of_conductivity": 26}, "structure": {"cell": {"a": 4.963, "c": 21.615}, "sites": [["Sr", "3a", 0, 0, 0], ["Co", "3b", 0, 0, 0.5], ["Se", "6c", 0, 0, 0.2451], ["O", "6c", 0, 0, 0.3214], ["O", "18f", -0.0013, 0.3191, 0.224]], "relaxed_in": "r²SCAN+U (U = 2.3 eV on Co)", "starting_structure": "a calculated one from the Alexandria database"}, "ground_state": {"method": "r²SCAN+U", "program": "dft", "energy_above_hull_meV_per_atom": 51, "magnetic_order": "ferromagnetic", "kind_of_order_is_decided_in_this_method": false}, "notes_on_the_results": {"notes": ["The conductivity would be 20% higher without four-phonon scattering, and 1% higher in the relaxation-time approximation.", "Our own correction for the longest sound waves, which phono3py's mesh samples poorly, gives 9% of the conductivity.", "The grains' walls are taken to scatter every phonon. The conductivity in grains includes 0.36 W/(m K) of tunnelling, which was calculated again with the walls' scattering added to the modes' widths. The values by axis within one grain include tunnelling.", "Tunnelling isn't calculated again for the mean values without four-phonon scattering and with one isotope of each element, but is held at 0.36 W/(m K).", "By the fitted force constants, the lowest optical mode at Γ is 81 cm⁻¹, moving the atoms mostly perpendicular to c, with 68% of its kinetic energy on Sr and 20% on O (12% on O1); and the lowest mode of the waves that double the cell, at q = (0, 1/2, 1), is 49 cm⁻¹, with 44% of its kinetic energy on Sr, 23% on O (11% on O1 and 11% on O2), 22% on Se and 11% on Co. A mode can be low because its atoms are heavy, so these shares needn't show which atom is held most loosely.", "At 300 K its phonons are strongly damped. Heat then also shifts their frequencies, which is left out, and can change the value by a third or more.", "A separate calculation of its harmonic spectrum, by frozen waves, found no imaginary mode at its own wavevectors.", "The remaining notes are on the crystal's structure and ground state.", "The magnetic order is undecided, since the lowest states are too close to rank with confidence."]}, "run_times": {"this_property": ["Drawing of randomly displaced supercells: 2 s on 4 vCPUs (AMD EPYC).", "r²SCAN+U single point, 108 runs (spin-polarised): from 13 s (60 atoms, 6 k-points) to 37 s (60 atoms, 2×2×2 k-mesh) on 16 vCPUs, summing to 38 min.", "r²SCAN+U single point, 14 runs (36 atoms, spin-polarised): from 35 s (6 k-points) to 56 s (2×2×2 k-mesh) on 4 vCPUs (AMD EPYC), summing to 11 min.", "PBEsol+U single point, 5 runs (12 atoms, spin-polarised): from 7 s (32 k-points, light settings) to 19 s (256 k-points) on 4 vCPUs (AMD EPYC), summing to 51 s.", "PBEsol+U search for the lowest filling of the orbitals, 2 runs (12 atoms, 25 k-points, spin-polarised, light settings): 5 to 16 s each on 4 vCPUs (AMD EPYC).", "PBEsol+U relaxation (12 atoms, 81 k-points, spin-polarised, 6 steps): 17 s on 4 vCPUs (AMD EPYC).", "PBEsol+U single point with band energies (12 atoms, 256 k-points, bands at 68 k-points, spin-polarised): 12 s on 16 vCPUs (AMD EPYC).", "PBEsol+U single point with band energies (12 atoms, 256 k-points, bands at 22 k-points, spin-polarised): 22 s on 4 vCPUs (AMD EPYC).", "PBEsol+U DFPT permittivity and Born charges with their ground state (12 atoms, 108 k-points, further k-points of its own for the field's response, spin-polarised): 24 s on 16 vCPUs (AMD EPYC).", "phono3py and FourPhonon, phonon Boltzmann transport with three-phonon scattering and randomly sampled four-phonon processes, after a fit of force constants to given forces (12 atoms, 729 three-phonon q-points): 5.1 min on 16 vCPUs (AMD EPYC).", "Together these used 13 vCPU-hours."]}}